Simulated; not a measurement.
{"formula": "Rb2MgNp2S6", "space_group": "C2/m", "property": "magnetic ordering temperature, exchange couplings and magnons", "method": {"name": "r²SCAN linear response, with a classical Monte Carlo", "program": "The DFT code and UppASD 6.0.2", "known_error": "Our tests had too few crystals with such spins to give its error."}, "notes": ["These values belong to the calculated collinear order, which may well not be the real one, and another order would have others.", "The spins are turned slightly, with all the electrons free to relax, and the energy is mapped on E = −Σ J e·e over pairs of unit vectors, so a positive J favours parallel spins.", "The response is on a k-mesh of 60 points, with 232 empty bands and a smearing of 0.05 eV.", "The Curie–Weiss temperature is much rougher than an ordering temperature, and can have the wrong sign where couplings compete.", "With the same couplings, quantum spins S would have mean-field and Curie–Weiss temperatures (S + 1)/S times as large as these classical ones.", "The remaining notes are on the crystal's structure and ground state.", "A partly filled 5f shell has several states in r²SCAN, and a calculation can end in one that is up to 0.1 eV per atom above the lowest, with another gap and another ranking of the magnetic orders.", "The ground state's moments on neptunium are the spins alone, without the orbital moments that spin–orbit coupling brings. The real moments on neptunium, and their order, may be quite different, or they may vanish.", "r²SCAN puts the filled 5f levels of neptunium too high and the empty ones too low, so the real gap may be much wider than r²SCAN's.", "r²SCAN+rVV10 can choose the wrong magnetic order, or give one to a crystal that really has none."], "caution": "Some of these results are doubtful; see the notes after them.", "structure": {"cell": {"a": 6.841, "b": 11.846, "c": 8.06, "beta": 106.07}, "sites": [["Rb", "4g", 0, 0.1641, 0], ["Mg", "2c", 0, 0, 0.5], ["Np", "4h", 0, 0.3338, 0.5], ["S", "4i", 0.2669, 0, 0.316], ["S", "8j", 0.2269, 0.1668, 0.6865]], "relaxed_in": "r²SCAN+rVV10", "starting_structure": "a calculated one from the Alexandria database"}, "values": {"neel_temperature_K": null}, "ground_state": {"method": "r²SCAN+rVV10", "program": "dft", "energy_above_hull_meV_per_atom": 16, "magnetic_order": "antiferromagnetic"}, "notes_on_the_results": {"notes": ["Because of the f moments of Np, none of the figures below is given as a value.", "In this calculation it is an insulator. Its spins are Np 2.99 μB, with what they induce around them. Spin–orbit coupling is left out, and the functional describes the f moments of Np badly, so what follows may be far from the truth.", "The chief couplings in meV, each with the first atom's number of such neighbours and how their spins lie: Np–Np +4.34 (1 at 3.94 Å, parallel), +3.99 (2 at 3.96 Å, half opposed), +0.06 (6 at 6.84 Å, 67% opposed).", "All of one atom's couplings add up to: Np +4.30 meV. In such a sum each counts as positive where it favours this order. The model fades them out between 7 and 14 Å, and each sum is of the faded ones, though the chief couplings are given whole. Pairs that the crystal's symmetry relates have different couplings in this order, which no Heisenberg model on a rigid lattice would give. The couplings are therefore averaged, and then add up to: Np +4.48 meV. In the model, parallel spins lie 4.0 meV per spin below this order, with the structure held.", "Cooled in UppASD, the model ends in another collinear order, 4.0 meV per spin below this order. That gain is 64.1% of the cooled state's energy. In that state the Np–Np pairs at 3.96 Å that are opposed in this order have a mean cosine of +1.00, and the Np–Np pairs at 6.84 Å that are opposed in this order have a mean cosine of +1.00. That is for the averaged couplings. With those that were calculated, a small turn lowers this order's energy markedly, so a canted state or another order may lie lower.", "In a classical Monte Carlo (UppASD) the cooled state orders at 17 K, against 48 K in mean field. That state isn't the collinear order that was calculated. Couplings from small turns may not hold so far from the calculated order, so they suggest only that turning some spins would lower it. In one direction its order has next to no stiffness, since its layers or chains are hardly coupled or since couplings cancel, and a lone layer or chain of such spins never quite orders. So the Monte Carlo's figure is only an estimate: the temperature at which the order spreads across the finite sample that was simulated, or across one of its layers. Whether and where the real crystal orders would depend on its anisotropy and on quantum fluctuations, which are left out. The Curie–Weiss temperature is +48 K for these classical spins.", "In our tests this response put near neighbours' couplings up to about 4 meV too far in favour of the order that it started from. With couplings as weak as these, that can decide whether the order is stable, and raise its temperature and its magnons' energies and speeds."]}, "run_times": {"this_property": ["r²SCAN single point (22 atoms, 24 k-points, spin-polarised, light settings): 1.8 min on 16 vCPUs (Intel Xeon).", "r²SCAN single point with exchange couplings (22 atoms, 60 k-points, spin-polarised): 18 min on 32 vCPUs (Intel Xeon).", "UppASD, classical Heisenberg Monte Carlo temperature scan with the model's ground state (4 spins and 140 couplings per cell, supercells of some thousands of spins): 40 s on 16 vCPUs (Intel Xeon).", "Together these used 10 vCPU-hours."]}}